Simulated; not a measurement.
{"formula": "VCr5Mn6", "space_group": "Cmmm", "property": "plasma frequency and Fermi velocity", "method": {"name": "r²SCAN", "program": "The DFT code and BoltzTraP2 26.3.1", "known_error": "In our tests on 28 metals, its plasma frequencies missed the measured ones by 13% in the median and were mostly too high, most of all in the magnets Fe and FeSn, at 1.7 and 2.6 times the measured."}, "notes": ["BoltzTraP2 interpolated the bands from 3860 irreducible k-points. The sums over the Fermi surface are at 300 K, without spin–orbit coupling. The plasma frequency is Drude's, unscreened. All electrons are taken to have one mean free path λ, which isn't calculated. Correlations that make electrons heavier are left out.", "These are the figures of the magnetic order that is given, and can change much with that order.", "The remaining notes are on the crystal's structure and ground state.", "r²SCAN puts the magnetic metals Cr, Fe and Co too low in energy beside many of their compounds, so one that has been made can seem unstable, most of all where that element is among its competing phases.", "r²SCAN can give a metal moments that are too large, or that the real one lacks, and can choose the wrong order.", "r²SCAN's large moments on Cr or Mn made several metals' volumes over 5% too large in our tests."], "values": {"plasma_frequency_eV": 4.61, "rms_fermi_velocity_1e5_m_per_s": 4.71, "resistivity_times_mean_free_path_1e-16_ohm_m2": 11.9, "lowest_plasma_frequency_eV": 4.49, "highest_plasma_frequency_eV": 4.8, "resistivity_times_mean_free_path_along_best_axis_1e-16_ohm_m2": 10.6, "resistivity_times_mean_free_path_along_worst_axis_1e-16_ohm_m2": 12.8, "spin_polarisation_of_current_percent": 77}, "structure": {"cell": {"a": 4.289, "b": 12.87, "c": 6.093}, "sites": [["V", "2a", 0, 0, 0], ["Cr", "2d", 0, 0, 0.5], ["Cr", "4i", 0, 0.3319, 0], ["Cr", "4j", 0, 0.3333, 0.5], ["Mn", "4l", 0, 0.5, 0.2476], ["Mn", "8n", 0, 0.1657, 0.2488]], "relaxed_in": "r²SCAN", "starting_structure": "a calculated one from the Alexandria database"}, "ground_state": {"method": "r²SCAN", "program": "dft", "energy_above_hull_meV_per_atom": 2, "magnetic_order": "ferrimagnetic"}, "notes_on_the_results": {"notes": ["The plasma frequency is 4.80 eV along c, 4.53 along b and 4.49 along a, with a root mean square of 4.61.", "The resistivity times λ is 10.6 × 10⁻¹⁶ Ω m² along c, 12.6 along b and 12.8 along a, with a harmonic mean of 11.9.", "The mean plasma frequency is 4.33 eV for the majority spin and 1.58 eV for the minority spin, which add in squares. In these sums the two spins have 0.32 and 0.19 states per eV and atom, with root-mean-square velocities of 5.59 and 2.64 × 10⁵ m/s. With one relaxation time, the current's spin polarisation is 77%, in favour of the majority spin."]}, "run_times": {"this_property": ["r²SCAN single point with band energies, 21 runs (12 atoms, 540 k-points, spin-polarised): from 14 s (bands at 88 k-points) to 2.0 min (bands at 320 k-points) on 16 vCPUs, summing to 14 min.", "BoltzTraP2, band interpolation and Boltzmann transport, 4 runs (12 atoms): from 9 s (19 bands, 88 irreducible k-points) to 20 s (20 bands, 1,368 irreducible k-points) on 4 vCPUs (AMD EPYC), summing to 50 s.", "BoltzTraP2, band interpolation and Boltzmann transport (12 atoms, 20 bands, 3,860 irreducible k-points): 53 s on 32 vCPUs (AMD EPYC).", "Together these used 4.2 vCPU-hours."]}}